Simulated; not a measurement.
{"formula": "Ba2Ca2SbAsO", "space_group": "I4mm", "property": "electric field gradients and quadrupole couplings", "method": {"name": "r²SCAN+rVV10", "program": "dft", "known_error": "In our tests on 74 crystals, 83 quadrupole couplings of various elements lay typically 10% from the measured ones, and within 25% four times in five, though small ones can be far off."}, "notes": ["The gradients are for atoms at rest. Vzz is the tensor's principal value of largest size. A coupling is the size of eQVzz/h, for the isotope's tabulated quadrupole moment Q (Stone, IAEA, INDC(NDS)-0833, 2021). A site's number counts its element's sites in the structure's order.", "Spin–orbit coupling is left out, which can move the gradients at and beside Sb. In our tests it moved some heavy elements' by next to nothing, and Bi's in Bi₂Se₃ by over half.", "The remaining notes are on the crystal's structure and ground state.", "Without spin–orbit coupling, a narrow gap in r²SCAN+rVV10 of a compound of Sb, Te, Hg or Tl can be too wide as well as too narrow.", "With spin–orbit coupling a gap in r²SCAN+rVV10 is usually too narrow, so it needn't be nearer the real one than the gap without."], "structure": {"cell": {"a": 4.783, "c": 17.33}, "sites": [["Ba", "2a", 0, 0, 0], ["Ba", "2a", 0, 0, 0.3365], ["Ca", "4b", 0, 0.5, 0.1602], ["Sb", "2a", 0, 0, 0.7908], ["As", "2a", 0, 0, 0.5398], ["O", "2a", 0, 0, 0.1581]], "relaxed_in": "r²SCAN+rVV10", "starting_structure": "a calculated one from the Open Quantum Materials Database"}, "values": {"sites": {"Ba1": {"Vzz_1e21_V_per_m2": -3.95, "asymmetry": 0.0, "isotope": "137Ba", "quadrupole_coupling_size_MHz": 22.5, "highest_NQR_line_MHz": 11.3}, "Ba2": {"Vzz_1e21_V_per_m2": 3.89, "asymmetry": 0.0, "isotope": "137Ba", "quadrupole_coupling_size_MHz": 22.2, "highest_NQR_line_MHz": 11.1}, "Ca": {"Vzz_1e21_V_per_m2": -4.21, "asymmetry": 0.04, "isotope": "43Ca", "quadrupole_coupling_size_MHz": 4.15, "highest_NQR_line_MHz": 0.89}, "Sb": {"Vzz_1e21_V_per_m2": 2.56, "asymmetry": 0.0, "isotope": "121Sb", "quadrupole_coupling_size_MHz": 33.6, "highest_NQR_line_MHz": 10.1}, "As": {"Vzz_1e21_V_per_m2": 0.65, "asymmetry": 0.0, "Vzz_axis": "along c (towards a neighbouring Ba)", "isotope": "75As", "quadrupole_coupling_size_MHz": 4.87, "highest_NQR_line_MHz": 2.44}, "O": {"Vzz_1e21_V_per_m2": 0.85, "asymmetry": 0.0, "isotope": "17O", "quadrupole_coupling_size_MHz": 0.523, "highest_NQR_line_MHz": 0.157}}}, "ground_state": {"method": "r²SCAN+rVV10", "program": "dft", "energy_above_hull_meV_per_atom": 8, "magnetic_order": "none"}, "notes_on_the_results": {"notes": ["By Löwdin's projections, As's p orbital along the axis of Vzz holds 1.40 electrons, and the two across it 1.38 each on average. These counts move charge from anions to cations, so they compare only between sites with like neighbours, and to about 0.03 electron. In our tests an imbalance of under 0.2 electron followed the gradient poorly."]}, "run_times": {"this_property": ["r²SCAN+rVV10 single point with electric field gradients (7 atoms, 243 k-points): 18 s on 4 vCPUs (AMD EPYC).", "r²SCAN+rVV10 single point (7 atoms, 243 k-points): 18 s on 4 vCPUs (AMD EPYC).", "Together these used 2.4 vCPU-minutes."]}}